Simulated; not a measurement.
{"formula": "Mg3IrH5", "space_group": "C2", "property": "spin–orbit splittings at the band edges", "method": {"name": "r²SCAN with spin–orbit coupling", "program": "dft", "known_error": "In our tests on 11 semiconductors with no atom heavier than tellurium, r²SCAN's split-off energies were typically 5% under the measured ones (in Carrier and Wei, arXiv:cond-mat/0403409), while its gaps are usually too narrow, and its spin splittings have had only one test against measurement (Sakano et al., arXiv:1205.3005)."}, "notes": ["The bands, and so the gap, were made self-consistent with spin–orbit coupling, with no atom moved.", "Coordinates of k are in the reciprocal axes of the conventional cell."], "caution": "The crystal's structure or ground state is in some doubt; see the notes after the results.", "values": {"r²SCAN_gap_without_the_coupling_eV": 0.12, "r²SCAN_gap_with_the_coupling_eV": 0.17, "valence_top_at": "Γ", "conduction_bottom_at": "zone-boundary point k = (1, 0, −0.5)", "valence_spin_splitting_meV": 0, "valence_spin_splitting_coefficient_α_eV_Å": "under 0.05", "conduction_spin_splitting_meV": 0, "conduction_spin_splitting_coefficient_α_eV_Å": "under 0.05"}, "structure": {"cell": {"a": 8.374, "b": 4.827, "c": 5.434, "beta": 116.61}, "sites": [["Mg", "2a", 0, 0, 0], ["Mg", "4c", 0.1403, 0.5262, 0.3845], ["Ir", "2b", 0, 0.0449, 0.5], ["H", "2a", 0, 0.5819, 0], ["H", "4c", 0.1316, 0.279, 0.7232], ["H", "4c", 0.1356, 0.8082, 0.7123]], "relaxed_in": "r²SCAN", "starting_structure": "a calculated one from the Alexandria database"}, "ground_state": {"method": "r²SCAN", "program": "dft", "energy_above_hull_meV_per_atom": 16, "magnetic_order": "none"}, "notes_on_the_results": {"notes": ["Without the coupling, neither edge is a threefold level that lies clear of the other bands, so no split-off energy is given.", "Spins at the valence edge: the band's two branches lie within 1 meV of each other. Near Γ they have no splitting that is linear in k, or one with a coefficient under 0.05 eV Å. The fit gives about 0.043, which is too small to be resolved here.", "Spins at the conduction edge: the band's two branches lie within 1 meV of each other. Near the zone-boundary point k = (1, 0, −0.5) they have no splitting that is linear in k, or one with a coefficient under 0.05 eV Å. The fit gives about 0.035, which is too small to be resolved here.", "The remaining notes are on the crystal's structure and ground state.", "In r²SCAN, a gap as narrow as this crystal's is often half the real one, or less."]}, "run_times": {"this_property": ["r²SCAN+SOC single point with band energies (9 atoms, 144 k-points, with a search for the band edges over many further k-points): 6 s on 16 vCPUs (AMD EPYC)."]}}